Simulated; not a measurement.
{"formula": "Mo2N", "space_group": "I4_1/amd", "property": "the elastic constants, and the bulk, shear and Young's moduli", "method": {"name": "small strains, starting from the crystal as relaxed in vdW-DF-cx", "program": "VASP 6.6.1", "run_in": "vdW-DF-cx", "as_run": ["VASP strained the relaxed crystal, in vdW-DF-cx."], "in_general": "The cell is strained slightly along each independent direction, its atoms are relaxed, and the elastic constants are read from the stresses, in the ground state's own method and magnetic order. The moduli are Hill's means for a dense polycrystal at 0 K. They say how a perfect crystal gives at first, and nothing of when it yields or breaks. Our DFT code, VASP or ABINIT gives the forces and stresses, and our own scripts fit the constants to them. Outside our DFT code they also relax the atoms, and they correct VASP's stress for its cutoff."}, "notes": ["VASP strained the relaxed crystal, in vdW-DF-cx."], "caution": "Some of these results are doubtful; see the notes after them.", "structure": {"origin_choice": 2, "cell": {"a": 4.228, "c": 7.947}, "sites": [["Mo", "8e", 0, 0.25, 0.1372], ["N", "4a", 0, 0.75, 0.125]], "relaxed_in": "vdW-DF-cx", "starting_structure": "a measured one from the Crystallography Open Database"}, "values": {"bulk_modulus_in_GPa": 320, "shear_modulus_in_GPa": 103, "Young's_modulus_in_GPa": 280}, "notes_on_the_results": {"notes": ["Elastic constants in GPa (atoms relaxed under strains of about 2%, x along a and y in the plane of a and b): C₁₁ = 592, C₁₂ = 154, C₁₃ = 247, C₃₃ = 417, C₄₄ = 57.3, C₆₆ = 156.", "A polycrystal, by Hill's mean: bulk modulus 320 GPa, shear modulus 103 GPa, Young's modulus 280 GPa, Poisson's ratio 0.35.", "The constants are rough, as the different strains' results disagree by up to 43 GPa.", "A strain moves atoms by up to 0.07 Å, so a constant may depend on the strain's size."], "on_the_method": {"caveats": ["The constants are rough, as the different strains' results disagree by up to 43 GPa."]}}, "run_times": {"this_calculation": ["The learned potential PET-OMat, finite-difference Hessian to precondition DFT's relaxation, 5 runs (6 atoms): 8 to 16 s each on 4 vCPUs (Intel Xeon), summing to 52 s.", "VASP, vdW-DF-cx relaxation in a fixed cell for the elastic constants, 5 runs (6 atoms, 16×16×16 k-mesh): from 8.0 min (3 steps) to 52 min (9 steps) on 16 vCPUs (AMD EPYC), summing to 2.3 h.", "VASP, vdW-DF-cx single point for the elastic constants (6 atoms, 16×16×16 k-mesh): 2.5 min on 16 vCPUs (AMD EPYC).", "Together these used 37 vCPU-hours."]}}